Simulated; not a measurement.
{"formula": "Cr2Se2IBr", "space_group": "Pmm2", "property": "relaxed structure and formation energy", "method": {"name": "r²SCAN+rVV10", "program": "dft", "known_error": "On layered crystals in our tests, it missed measured formation enthalpies by 0.08 eV per atom and volumes by 1.9% on average. Its competing phases and elements may have used any of our builds. Put on one zero, their energies agreed within 0.13 meV per atom in nine of ten, but about one magnetic run in fifty ended in another state."}, "notes": ["A learned potential took the relaxation's first steps, and DFT finished it. No distortion of lower symmetry was looked for, except any that an order of spins or orbitals brings, so the crystal may be unstable against one.", "The values with spin–orbit coupling rest on a further run, with no atom moved and the spins started along c. All the others leave it out.", "The hull is built from a list of measured and predicted phases of these elements, in the same method. Most of those were relaxed by a learned potential and then loosely by DFT, which in a few left the potential's cell as it was.", "In our tests the cohesive energies of 22 transition metals missed by 0.4 eV per atom on average, and a compound carries its elements' errors in proportion.", "A label such as Cr1 counts that element's sites, in the structure's order.", "Our list of phases has no other structure of this formula, so none was compared.", "Its two gaps alone don't show whether spin–orbit coupling has inverted the bands.", "Without a U, the gap in r²SCAN+rVV10 of a compound with moments on an open d shell can be several times too narrow.", "With spin–orbit coupling a gap in r²SCAN+rVV10 is usually too narrow, unless the bands are inverted, so it needn't be nearer the real one than the gap without.", "r²SCAN+rVV10 can choose the wrong magnetic order, or give one to a crystal that really has none."], "caution": "Some of these results are doubtful; see the notes after them.", "structure": {"cell": {"a": 3.696, "b": 5.013, "c": 8.259}, "sites": [["Cr", "1a", 0, 0, 0], ["Cr", "1d", 0.5, 0.5, 0.2571], ["Se", "1b", 0, 0.5, 0.0497], ["Se", "1c", 0.5, 0, 0.2077], ["I", "1b", 0, 0.5, 0.4948], ["Br", "1c", 0.5, 0, 0.7902]], "relaxed_in": "r²SCAN+rVV10", "before_relaxation": {"source": "a calculated one, made by putting other elements into a structure from the Materials Project or the Crystallography Open Database and relaxing it with the learned potential PET-OMat", "space_group": "Pmm2", "cell": {"a": 3.705, "b": 5.045, "c": 9.196}, "sites": [["Cr", "1a", 0, 0, 0], ["Cr", "1d", 0.5, 0.5, 0.2371], ["Se", "1b", 0, 0.5, 0.0509], ["Se", "1c", 0.5, 0, 0.1858], ["I", "1b", 0, 0.5, 0.4522], ["Br", "1c", 0.5, 0, 0.8092]]}}, "values": {"formation_energy_eV_per_atom": -0.839, "energy_above_hull_meV_per_atom": 11, "cohesive_energy_eV_per_atom": 3.48, "band_gap_eV": 0.44, "gap_is_direct": false, "least_direct_gap_eV": 0.51, "density_g_per_cm3": 5.09, "volume_Å3_per_atom": 25.51, "magnetic_order": "ferromagnetic", "kind_of_order_is_decided_in_this_method": false, "net_moment_μB_per_formula_unit": 6.0, "formation_energy_with_spin_orbit_eV_per_atom": -0.834, "band_gap_with_spin_orbit_eV": 0.28, "dimensions_of_bonding": 2, "is_polar": true, "nearest_neighbours_Å": {"Cr–Se": 2.52, "Cr–Br": 2.53, "Cr–I": 2.7}, "neighbours": {"Cr1": "4 Se (2 at 2.52 and 2 at 2.54 Å) and 2 Br at 2.53 Å [CrSe₄Br₂ octahedron, angles 84 to 96°]", "Cr2": "4 Se (2 at 2.52 and 2 at 2.54 Å) and 2 I at 2.70 Å [CrSe₄I₂ octahedron, angles 84 to 97°]", "Se1": "4 Cr (2 at 2.52 and 2 at 2.54 Å)", "Se2": "4 Cr (2 at 2.52 and 2 at 2.54 Å)", "I": "2 Cr at 2.70 Å (87° apart)", "Br": "2 Cr at 2.53 Å (94° apart)"}, "shortest_distances_of_other_pairs_Å": {"Cr–Cr": 3.7}, "lowest_mixture_of_other_formulas": [{"formula": "CrSeBr", "space_group": "P3m1", "share_of_atoms": 0.5, "formation_energy_eV_per_atom": -0.951, "structure_is_from": "our own calculations"}, {"formula": "Cr2Se3", "space_group": "R-3", "share_of_atoms": 0.278, "formation_energy_eV_per_atom": -0.834, "structure_is_from": "the Materials Project"}, {"formula": "CrI3", "space_group": "P3_112", "share_of_atoms": 0.222, "formation_energy_eV_per_atom": -0.644, "structure_is_from": "the Materials Project"}], "energy_above_that_mixture_meV_per_atom": 11}, "notes_on_the_results": {"notes": ["Through its 4 Se and 2 Br, Cr1 shares edges with 6 Cr, and corners with 2 Cr (Cr–Se–Cr 161°). Through its 4 Se and 2 I, Cr2 shares edges with 6 Cr, and corners with 2 Cr (Cr–Se–Cr 162°).", "The strongest bonds, judged by their lengths, form layers, and the shortest contact between those is I–Br at 3.96 Å.", "The formation energy is relative to antiferromagnetic bcc Cr, trigonal Se, solid I₂ and solid Br₂.", "The magnetic order is undecided, since the lowest states are too close to rank with confidence.", "The gap depends on the order: in r²SCAN+rVV10 and on the same k-points, another state, with opposed spins and no net moment, has a gap that is 0.10 eV wider.", "The band gap is indirect, from Γ to the zone-boundary point k = (0, 0, 0.5). Both edges of the gap belong to the majority spin. The least direct gap within one spin lies at a point near k = (0, 0, 0.27). Here k is in the reciprocal axes of the conventional cell."]}, "run_times": {"relaxation_and_ground_state": ["r²SCAN+rVV10 single point, 15 runs: from 11 s (6 atoms, 105 k-points, light settings) to 42 s (6 atoms, 288 k-points, spin-polarised) on 4 vCPUs (Intel Xeon), summing to 5.6 min.", "r²SCAN+rVV10 single point, 5 runs (spin-polarised, light settings): from 7 s (12 atoms, 96 k-points) to 23 s (24 atoms, 20 k-points) on 16 vCPUs, summing to 71 s.", "r²SCAN+rVV10 relaxation, 5 runs (spin-polarised): from 12 s (6 atoms, 120 k-points, 2 steps) to 29 s (12 atoms, 140 k-points, 2 steps) on 16 vCPUs (Intel Xeon), summing to 1.7 min.", "r²SCAN+rVV10 single point with band energies, 2 runs (6 atoms, 280 k-points, spin-polarised): 14 s (bands at 29 k-points) and 25 s (bands at 165 k-points) on 16 vCPUs.", "r²SCAN+rVV10 single point with band energies, 2 runs (6 atoms, spin-polarised): 25 s (105 k-points, bands at 18 k-points) and 45 s (280 k-points, bands at 7 k-points) on 4 vCPUs (Intel Xeon).", "r²SCAN+rVV10+SOC single point with band energies, 2 runs (6 atoms, 105 k-points): 14 s (with a search for the band edges over many further k-points) and 22 s (bands at 18 k-points) on 16 vCPUs (Intel Xeon).", "Together these used 93 vCPU-minutes."]}}